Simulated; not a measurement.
{"formula": "MgCN2", "space_group": "P6_3/mmc", "property": "point defect", "of": {"defect": "S on N's site"}, "method": {"name": "r²SCAN supercell at one k-point, searched from several starting structures in PBEsol, corrected for its size, and set against HSE06's band edges", "program": "VASP 6.6.1, with our DFT code for the band edges and the permittivity, and pydefect 0.10.1 for the correction"}, "notes": ["Charges from +1 to −3 were calculated, in a supercell of 72 atoms whose images lie 9.8 Å apart. There, at one mean-value k-point, away from Γ, VASP relaxed 18 defect structures with PBEsol, and then, with r²SCAN, the best at each charge that the defect held. A relaxation stops, often at its first step in the second functional, once it is predicted to gain under 4 meV more in the first or 8 meV in the second, and that gain is counted. One that runs out of steps may have up to 50 meV left. The size correction (after Kumagai and Oba) uses a static permittivity of 6.0 to 12.1 by axis.", "The remaining notes are on the crystal's structure and ground state.", "The gap in r²SCAN is typically 20 to 30% too narrow, by our tests."], "caution": "Some of these results are doubtful; see the notes after them.", "values": {"host_band_gap_eV": 4.97, "stable_charges": [1, 0, -1, -2, -3], "transition_levels": [{"charges": "+1/0", "above_valence_band_eV": 2.7, "below_conduction_band_eV": 2.27}, {"charges": "0/-1", "above_valence_band_eV": 2.99, "below_conduction_band_eV": 1.98}, {"charges": "-1/-2", "above_valence_band_eV": 4.25, "below_conduction_band_eV": 0.72}, {"charges": "-2/-3", "above_valence_band_eV": 4.92, "below_conduction_band_eV": 0.05}], "formation_energy_with_fermi_level_at_valence_band_top_eV": {"+1": 2.05, "0": 4.74, "-1": 7.73, "-2": 11.98, "-3": 16.9}, "formation_energy_with_fermi_level_in_mid_gap_eV": 4.53, "growth_for_these_energies": {"favours_the_defect": "most", "chemical_potentials_from_elements_at_0_K_eV": {"S": -2.4, "N": -1.03}, "in_equilibrium_with": ["elemental C", "N₂ gas at 1000 K and 1 bar", "solid MgS from the Materials Project"]}, "unpaired_electrons": {"+1": 0, "0": 1, "-1": 0, "-2": 1, "-3": 0}, "capture_of_a_carrier": {"charge_before": 0, "captures": "hole", "zero_phonon_line_eV": 2.7, "relaxation_energy_eV": 1.91, "mean_phonon_energy_meV": 79, "huang_rhys_factor": null, "classical_barrier_to_nonradiative_capture_eV": 0.08, "emission_peak_if_radiative_eV": null, "emission_width_at_300_K_eV": null}}, "structure": {"cell": {"a": 3.263, "c": 9.421}, "sites": [["Mg", "2a", 0, 0, 0], ["C", "2c", "1/3", "2/3", 0.25], ["N", "4f", "1/3", "2/3", 0.1202]], "relaxed_in": "r²SCAN", "starting_structure": "a calculated one from the Alexandria database"}, "ground_state": {"method": "r²SCAN", "program": "our DFT code", "energy_above_hull_meV_per_atom": 0, "magnetic_order": "none"}, "notes_on_the_results": {"notes": ["Aligned by the mean electrostatic potential, HSE06's valence-band top lies 0.53 eV below r²SCAN's, and its conduction-band bottom 0.26 eV above r²SCAN's, whose gap is 4.18 eV with the supercell's settings. Unless it is said below, a deep level stays put while those edges move, so its depth changes by that edge's shift.", "At a charge of +1, it has 1 C at 1.57 Å, where N had 1 C at 1.22 Å. At a charge of 0, with one unpaired electron and 69% of the atoms' spin on one C and one N, it has 1 C at 1.69 Å and 3 Mg at 2.42 Å, where N had 1 C at 1.22 Å and 3 Mg at 2.20 Å. At a charge of −1, it has 1 C at 1.79 Å and 3 Mg at 2.41 to 2.47 Å, where N had 1 C at 1.22 Å and 3 Mg at 2.20 Å, and lies 0.3 Å off the site, and one C atom has moved 1.0 Å away from the defect's site. At a charge of −2, with one unpaired electron and 60% of the atoms' spin on one C and one N, it has 1 C at 1.80 Å and 3 Mg at 2.39 to 2.44 Å, where N had 1 C at 1.22 Å and 3 Mg at 2.20 Å, and lies 0.3 Å off the site, and one C atom has moved 1.1 Å away from the defect's site. At a charge of −3, it has 1 C at 1.94 Å and 3 Mg at 2.39 to 2.45 Å, where N had 1 C at 1.22 Å and 3 Mg at 2.20 Å, and one C atom has moved 1.3 Å off its site.", "At a charge of 0 the defect can capture a hole from the valence-band top, which frees 2.70 eV. The atoms then move, by 5.0 amu^½ Å in mass-weighted distance, and give 1.91 eV to phonons, so the emission peaks at 0.79 eV. Of that relaxation, 0.36 eV is the correction for the cell's size, mostly for the ions' polarisation beyond it. The motion and its forces are only those within the cell. By the forces that set off that motion, the phonons' mean energy is 79 meV, and so the Huang–Rhys factor is 24. That makes the band 0.91 eV wide at half its height in the cold, and 0.96 eV at 300 K. The two states' parabolas cross 0.08 eV up, which is the classical barrier to capture without light. Any error in HSE06's gap passes into these energies. Stiff modes rule the phonons' mean energy, and far softer ones the atoms' motion, so that Huang–Rhys factor can't be trusted. By these energies so much of what the capture frees goes to phonons that it would hardly give light, so its peak and width are only for information. The hole is taken from its band's edge, though by this method it first traps itself in this crystal, by perhaps 0.22 eV, which would lower the zero-phonon line by as much. In our tests in GaN, this method's emission peaks were 0.15 to 0.9 eV too low.", "That near the conduction-band bottom, and at so high a charge, (−2/−3) may not lie in the gap at all, given the error of the correction for the cell's size.", "N₂ is taken as no richer than at 1000 K and 1 bar, and all else is at 0 K. The supercell's shape and volume were held, and the strain around this S reaches its images, so the formation energies may be too high or too low.", "The size correction reaches 1.9 eV, so the energy at a charge of −3 is less sure. The level (−2/−3) lies inside r²SCAN's own conduction band, and would leave the gap if it moved with that edge to HSE06's. By this method, the last electron at a charge of −2 and −3 is bound hardly more deeply, if at all, than one that traps itself in the perfect crystal, which gains 0.70 eV with its self-interaction avoided. So it may belong or pass to the host, and those charges may not be stable. Only the nearest neighbours are listed, so longer bonds may be left out. HSE06 often makes so wide a gap too narrow, by a few tenths of an eV or, in the widest, by over 2 eV, so levels may lie further from one edge or both than is given, and one just inside the true gap may be missed. The edges' error also passes into the formation energies of charged states, and of those with a shallow or localised carrier.", "Another form of this crystal is 1 meV per atom lower, so this one may be unstable to a distortion that this supercell can't hold."], "on_the_method": {"known_error": "Twenty donors' levels were 0.15 eV from measured ones on average, but the seven deeper than 0.1 eV were 0.4 off and the worst 1.4; formation energies were 0.5 eV off for Schottky and Frenkel pairs, nearly all in halides, and a like calculation of neutral oxygen vacancies was 0.8 eV off."}}, "run_times": {"this_property": ["Our DFT code, r²SCAN single point (8 atoms, 147 k-points): 5 s on 4 vCPUs (AMD EPYC).", "Our DFT code, HSE06 single point (8 atoms, 72 k-points): 5 s on 16 vCPUs (Intel Xeon).", "Our DFT code, r²SCAN single point with band energies (8 atoms, 243 k-points, bands at 4 k-points): 3 s on 4 vCPUs (AMD EPYC).", "Our DFT code, r²SCAN DFPT Γ-point phonons, permittivity and Born charges with their ground state (8 atoms, 147 k-points, further k-points of its own for the field's response): 25 s on 4 vCPUs (AMD EPYC).", "pydefect, finite-size charge corrections, 23 runs: 2 to 3 s each on 4 vCPUs (AMD EPYC), summing to 53 s.", "Its runs, timed or not, include those on the perfect crystal, and any on an element, but not those behind its hull of competing phases."]}}